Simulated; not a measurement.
{"material": "amorphous SiO₂/largely crystalline HfO₂ with an oxide layer of 75% V and 25% Dy", "family": "dipole layers between amorphous silica and largely crystalline hafnia", "design": {"dopant": "V", "codopant": "Dy", "share": 25}, "added_cations_1e14_per_cm2": {"Dy": 1.81, "V": 5.44}, "method": "Learned potentials made this structure. NEP89 quenched the two films, and PET-MAD relaxed them, and then, with every mass set to 25 u, melted the middle of the stack at 5000 K, held it at 3200 K for 4.5 ps, cooled it to 1400 K in 9 ps and then to 100 K, and relaxed it. r²SCAN in our DFT code at 500 eV (PAW, Γ point, dipole correction) then relaxed it for up to 12 steps, towards 0.12 eV/Å. Atoms tagged 0 stayed where the potentials put them, and those tagged 2 moved as one body. The undoped stacks' and crystalline oxides' values were calculated beforehand in our DFT code, with the same PAW files. A threshold shift is the vacuum step of a blank, which is the same stack with a layer of HfO₂, less this stack's. The learned potential is poor for open 4f shells, so it melted Y in place of Dy, and only the DFT relaxation tells the two apart. There Dy is trivalent, with its 4f electrons held in the core, so their levels are left out of the gap.", "check_against_measurements": "This method missed its check: for six elements, differences between mean shifts were 0.32 V off, where 0.25 was allowed and predicting no change gives 0.44. That supports a large change's direction, and not its size. The other quantities are unchecked. Measured with Dy alone, in other stacks: about −0.25 V from a 1 nm cap, of which an unknown share reached the interface (Van Elshocht et al., Journal of Vacuum Science and Technology B 27, 209, 2009). No measured shift was compared for V.", "limits": "There is no silicon channel, gate metal or fixed charge, and the layer was put at the interface by hand. The potentials have no explicit long-range electrostatics. PET-MAD's energies favour large dipoles more than r²SCAN's do, so it probably exaggerates differences between layers. The slab's free faces can set its gap. The melt's height is fixed by an assumed volume for each oxide, which the added thickness mostly repeats.", "note": "This is one small glass. Its step scatters from glass to glass by 0.6 to 1.2 V, depending on the layer, so only the mean of many is a prediction. A state's shares are as our DFT code divides it among the atoms, and another division would give other shares.", "caution": "Some of these results are doubtful; see the notes after them.", "zero_of_the_shifts": "The blank only adds HfO₂ to HfO₂, which should shift nothing, yet its vacuum step lies 0.26 ± 0.05 V from that of the stack with no layer, for an unknown cause. So the zero of these shifts is unsure by about that much, and those from the blank were mostly more negative than the measured ones. This layer's mean shift is negative from the blank and positive from the stack with no layer, so the calculation doesn't show which way it moves a threshold.", "threshold_shift_of_all_cells_V": {"mean": -0.246, "standard_error": 0.07, "cells": 124, "mean_from_the_stack_with_no_layer": 0.017}, "r2SCAN": {"vacuum_step_hafnia_less_silica_eV": -2.185, "slab_gap_eV": 1.984, "highest_filled_state_shares": {"O": 0.96, "Si": 0.02, "Hf": 0.0, "Dy": 0.0, "V": 0.01}, "lowest_empty_state_shares": {"O": 0.22, "Si": 0.0, "Hf": 0.03, "Dy": 0.01, "V": 0.75}, "threshold_shift_V": 0.614, "largest_force_left_eV_per_angstrom": 1.626, "dopants": {"Dy": {"effective_coordination_number": 6.48, "oxygen_bond_angstrom": 2.314, "share_of_its_oxygens_on_Si": 0.08, "share_of_its_oxygens_on_Hf": 0.92}, "V": {"effective_coordination_number": 3.66, "oxygen_bond_angstrom": 1.718, "share_of_its_oxygens_on_Si": 0.19, "share_of_its_oxygens_on_Hf": 0.65}}, "Si_O_Si_bridges": 45, "oxygens_on_one_Si": 7, "O_O_bonds": 0}, "structure_from_the_learned_potentials": {"cell_angstrom": [10.5, 10.5, 30.0], "elements": "O Si Si O O Si Si O O Si O O O O O O Si Si O O O O O Si O O O O O Si O O Si Si Si O O O O O Si O Si O O Si O Si O O O O O O Si Si Si O Si O Si O O O O O Si Si Si O O O O O O O Hf O O Hf Hf O Hf O Hf O O Hf O O O Hf O O Hf O Hf O O Hf O O O O Hf O O O Hf Hf O O O Hf O Hf O Hf O O O Hf O Hf O Hf O O O Hf O O Hf O O Hf O Hf O O O Hf O O O O O O O Dy V O O O V V O O V O O O V O O O V O Dy O", "tags": "01110110100100100000110011110000010110001101001101000110001101001101100012212112121121211212222111121122221221122221211121122112121112212211212211111111111111111111111111", "positions_angstrom": [[3.617, 1.126, 7.487], [0.052, 0.293, 11.968], [7.877, 0.481, 13.56], [8.228, 1.674, 10.42], [2.63, 7.328, 5.66], [7.316, 5.9, 11.776], [2.75, 1.074, 11.382], [6.095, 4.151, 5.897], [7.02, 6.763, 13.111], [1.507, 3.139, 6.283], [9.418, 0.23, 6.114], [2.034, 7.972, 10.239], [2.141, 4.634, 6.044], [0.182, 6.115, 6.106], [6.163, 3.016, 10.265], [10.441, 2.784, 5.95], [6.279, 2.517, 6.087], [1.749, 6.162, 6.436], [7.219, 9.412, 6.965], [8.988, 1.961, 8.037], [1.432, 1.112, 12.348], [1.769, 4.084, 16.604], [2.459, 2.173, 5.386], [8.832, 9.543, 7.066], [7.49, 4.263, 12.001], [4.57, 8.119, 11.261], [8.709, 6.424, 11.136], [2.55, 8.434, 12.91], [9.32, 8.074, 6.67], [2.61, 7.685, 8.756], [4.846, 8.746, 6.427], [6.202, 2.205, 7.686], [6.778, 5.261, 6.887], [7.187, 8.002, 14.143], [9.443, 6.507, 7.042], [10.457, 0.606, 10.37], [6.777, 1.609, 13.075], [1.699, 2.822, 7.878], [9.465, 6.393, 8.673], [7.808, 2.2, 5.635], [1.011, 8.226, 13.407], [6.143, 6.196, 10.672], [3.26, 8.761, 6.203], [0.464, 5.137, 10.807], [5.09, 1.649, 5.37], [9.194, 1.832, 6.412], [2.699, 1.937, 10.04], [3.034, 8.593, 11.385], [9.324, 9.931, 8.565], [8.783, 4.104, 9.835], [3.969, 6.852, 9.069], [2.619, 8.9, 7.681], [6.53, 4.688, 8.387], [0.178, 9.232, 12.413], [7.721, 3.223, 10.71], [3.077, 2.262, 8.514], [6.088, 8.315, 7.333], [6.265, 6.781, 6.843], [9.561, 5.526, 10.074], [9.24, 0.804, 12.744], [3.602, 1.123, 5.856], [3.027, 10.106, 10.867], [8.343, 5.433, 6.543], [1.749, 6.509, 8.044], [7.273, 9.461, 13.394], [0.642, 6.654, 13.178], [5.746, 3.326, 8.764], [9.23, 0.931, 9.328], [5.218, 7.334, 10.005], [5.972, 8.356, 8.966], [3.092, 10.142, 5.353], [4.138, 3.494, 8.614], [4.129, 6.333, 20.524], [0.244, 7.958, 22.623], [0.293, 9.709, 24.578], [8.209, 0.784, 15.096], [1.659, 9.708, 23.103], [1.453, 9.775, 21.018], [6.798, 9.55, 17.194], [6.908, 2.701, 23.122], [0.178, 7.993, 20.352], [5.497, 0.956, 22.633], [7.866, 2.729, 19.155], [4.052, 0.524, 18.772], [9.5, 4.452, 24.214], [9.311, 4.52, 18.785], [8.352, 9.705, 24.644], [0.02, 4.435, 20.551], [7.505, 2.269, 17.176], [8.019, 4.451, 22.835], [7.239, 8.117, 19.418], [6.908, 6.202, 23.121], [3.095, 9.706, 24.638], [8.354, 6.205, 24.643], [1.659, 2.707, 23.101], [9.612, 7.843, 18.586], [8.323, 9.766, 18.766], [6.752, 4.481, 19.072], [9.507, 9.748, 20.433], [6.911, 9.703, 23.117], [1.528, 0.861, 19.105], [6.494, 9.716, 21.102], [5.538, 2.701, 24.594], [5.492, 4.45, 22.635], [1.658, 6.208, 23.103], [2.774, 7.958, 22.819], [2.593, 6.624, 18.116], [8.022, 7.953, 22.83], [9.498, 7.954, 24.213], [5.304, 4.366, 20.491], [7.478, 6.727, 17.27], [5.494, 7.946, 22.635], [8.352, 2.701, 24.647], [9.5, 0.954, 24.212], [5.539, 6.199, 24.594], [9.436, 1.426, 16.476], [0.242, 4.456, 22.622], [5.321, 0.855, 20.519], [1.481, 6.254, 20.798], [8.562, 7.852, 14.985], [0.295, 2.707, 24.579], [9.932, 8.059, 16.312], [3.643, 2.168, 16.673], [4.241, 4.455, 24.216], [5.537, 9.703, 24.584], [5.508, 7.975, 20.497], [6.648, 6.18, 20.942], [2.776, 0.955, 22.817], [6.648, 2.688, 20.937], [4.241, 7.954, 24.216], [4.209, 2.584, 20.462], [4.008, 9.462, 20.594], [0.059, 1.122, 20.51], [2.772, 4.46, 22.82], [0.294, 6.205, 24.58], [2.305, 2.8, 15.213], [0.247, 0.961, 22.622], [4.242, 0.954, 24.214], [5.035, 0.552, 14.827], [1.331, 2.743, 20.986], [8.025, 0.953, 22.827], [7.994, 6.201, 19.254], [3.096, 2.706, 24.63], [3.095, 6.208, 24.635], [1.798, 8.704, 18.861], [1.314, 4.429, 18.975], [9.751, 3.533, 16.47], [5.949, 7.877, 15.25], [4.028, 1.445, 12.28], [5.631, 1.053, 16.946], [1.385, 5.222, 12.404], [5.041, 7.727, 18.149], [4.348, 3.045, 14.31], [9.484, 9.89, 17.055], [5.081, 1.707, 13.628], [2.793, 5.774, 19.408], [6.795, 0.854, 19.123], [9.391, 1.278, 18.683], [0.217, 4.59, 17.295], [2.862, 5.607, 12.004], [10.468, 6.114, 16.688], [0.79, 1.596, 15.657], [6.253, 7.897, 17.01], [3.939, 4.508, 18.909], [1.554, 3.927, 13.598], [0.797, 8.545, 14.979], [2.604, 9.962, 19.553], [9.314, 2.771, 20.694], [2.851, 2.598, 18.644], [9.461, 6.305, 20.686]]}, "structure_after_r2SCAN": {"cell_angstrom": [10.5, 10.5, 30.0], "elements": "O Si Si O O Si Si O O Si O O O O O O Si Si O O O O O Si O O O O O Si O O Si Si Si O O O O O Si O Si O O Si O Si O O O O O O Si Si Si O Si O Si O O O O O Si Si Si O O O O O O O Hf O O Hf Hf O Hf O Hf O O Hf O O O Hf O O Hf O Hf O O Hf O O O O Hf O O O Hf Hf O O O Hf O Hf O Hf O O O Hf O Hf O Hf O O O Hf O O Hf O O Hf O Hf O O O Hf O O O O O O O Dy V O O O V V O O V O O O V O O O V O Dy O", "tags": "01110110100100100000110011110000010110001101001101000110001101001101100012212112121121211212222111121122221221122221211121122112121112212211212211111111111111111111111111", "positions_angstrom": [[3.617, 1.126, 7.487], [0.151, 0.385, 11.825], [7.855, 0.68, 13.104], [8.155, 1.522, 10.341], [2.63, 7.328, 5.66], [7.228, 5.923, 11.691], [2.91, 1.325, 11.508], [6.095, 4.151, 5.897], [6.901, 6.953, 12.892], [1.507, 3.139, 6.283], [9.418, 0.23, 6.114], [2.293, 8.411, 10.189], [2.141, 4.634, 6.044], [0.182, 6.115, 6.106], [6.083, 2.961, 10.284], [10.441, 2.784, 5.95], [6.279, 2.517, 6.087], [1.749, 6.162, 6.436], [7.219, 9.412, 6.965], [8.988, 1.961, 8.037], [1.502, 1.18, 12.329], [1.752, 4.02, 16.028], [2.459, 2.173, 5.386], [8.832, 9.543, 7.066], [7.288, 4.34, 12.043], [4.718, 8.153, 11.264], [8.661, 6.38, 11.096], [2.634, 8.53, 12.855], [9.32, 8.074, 6.67], [2.61, 7.685, 8.756], [4.846, 8.746, 6.427], [6.202, 2.205, 7.686], [6.778, 5.261, 6.887], [7.203, 8.33, 13.661], [9.443, 6.507, 7.042], [10.532, 0.762, 10.266], [7.092, 1.949, 12.306], [1.699, 2.822, 7.878], [9.465, 6.393, 8.673], [7.808, 2.2, 5.635], [1.071, 8.365, 13.227], [6.098, 6.131, 10.549], [3.26, 8.761, 6.203], [0.462, 5.193, 10.602], [5.09, 1.649, 5.37], [9.194, 1.832, 6.412], [2.764, 1.805, 10.015], [3.296, 8.855, 11.42], [9.324, 9.931, 8.565], [8.714, 3.969, 10.041], [3.969, 6.852, 9.069], [2.619, 8.9, 7.681], [6.53, 4.688, 8.387], [0.283, 9.315, 12.152], [7.608, 3.028, 10.933], [3.077, 2.262, 8.514], [6.088, 8.315, 7.333], [6.265, 6.781, 6.843], [9.453, 5.442, 10.032], [9.422, 0.918, 12.722], [3.602, 1.123, 5.856], [3.645, 10.436, 11.422], [8.343, 5.433, 6.543], [1.749, 6.509, 8.044], [7.189, 9.73, 12.781], [0.643, 6.815, 12.975], [5.746, 3.326, 8.764], [9.229, 0.931, 9.282], [5.221, 7.33, 9.972], [5.972, 8.356, 8.966], [3.092, 10.142, 5.353], [4.138, 3.494, 8.614], [4.218, 6.808, 19.868], [0.357, 8.51, 21.939], [0.406, 10.261, 23.894], [7.793, 1.046, 14.711], [1.772, 10.259, 22.419], [1.58, 10.313, 20.33], [6.579, 10.108, 16.841], [7.02, 3.253, 22.437], [0.308, 8.457, 19.72], [5.609, 1.508, 21.949], [7.936, 3.331, 18.531], [4.037, 1.084, 18.135], [9.612, 5.004, 23.529], [9.428, 4.984, 18.116], [8.464, 10.257, 23.959], [0.162, 4.943, 19.883], [7.579, 2.818, 16.579], [8.132, 5.002, 22.15], [7.37, 8.57, 18.758], [7.02, 6.754, 22.437], [3.207, 10.258, 23.953], [8.466, 6.757, 23.959], [1.771, 3.258, 22.416], [9.967, 7.93, 17.985], [8.077, 10.44, 18.463], [6.841, 5.069, 18.397], [9.612, 10.204, 19.758], [7.024, 10.255, 22.433], [1.558, 1.422, 18.402], [6.706, 10.322, 20.294], [5.65, 3.253, 23.91], [5.605, 5.002, 21.951], [1.77, 6.76, 22.419], [2.886, 8.51, 22.135], [2.678, 7.136, 17.378], [8.135, 8.505, 22.146], [9.61, 8.506, 23.529], [5.376, 4.935, 19.802], [7.776, 7.336, 16.656], [5.606, 8.498, 21.95], [8.465, 3.252, 23.962], [9.612, 1.506, 23.528], [5.651, 6.751, 23.91], [9.268, 1.67, 15.974], [0.355, 5.008, 21.937], [5.284, 1.429, 19.868], [1.61, 6.784, 20.119], [8.641, 8.327, 14.362], [0.408, 3.259, 23.894], [9.831, 8.353, 15.924], [3.593, 2.277, 15.815], [4.354, 5.007, 23.531], [5.65, 10.255, 23.9], [5.561, 8.434, 19.808], [6.745, 6.713, 20.299], [2.889, 1.507, 22.133], [6.739, 3.289, 20.3], [4.354, 8.506, 23.531], [4.278, 3.166, 19.758], [4.155, 10.002, 19.926], [0.145, 1.63, 19.836], [2.885, 5.011, 22.135], [0.406, 6.757, 23.895], [2.086, 2.68, 14.533], [0.36, 1.513, 21.937], [4.355, 1.506, 23.53], [5.362, 1.083, 14.01], [1.432, 3.266, 20.307], [8.137, 1.505, 22.142], [8.176, 6.687, 18.647], [3.208, 3.258, 23.946], [3.208, 6.76, 23.95], [1.971, 9.278, 18.112], [1.441, 4.974, 18.284], [9.75, 3.774, 15.86], [6.034, 8.371, 14.86], [3.633, 2.349, 12.496], [5.79, 1.605, 16.112], [1.37, 5.435, 12.119], [5.174, 7.995, 17.659], [5.346, 3.618, 14.134], [9.239, 10.178, 16.671], [5.399, 2.45, 13.074], [2.874, 6.253, 18.65], [6.708, 1.565, 18.466], [9.341, 1.736, 18.124], [0.241, 4.873, 16.586], [2.854, 5.809, 11.731], [10.528, 6.32, 15.838], [0.567, 1.66, 15.127], [6.377, 8.405, 16.573], [4.052, 5.038, 18.144], [1.442, 4.072, 13.214], [0.845, 8.824, 14.762], [2.684, 10.533, 18.859], [9.42, 3.303, 20.045], [2.934, 3.111, 17.801], [9.548, 6.765, 20.152]]}, "notes_on_the_results": {"known_limit": "Where our DFT code holds a lanthanide's 4f shell in the core, it uses pslibrary's PAW files with an added f projector. That projector was set by agreement with VASP, so a repeat in VASP isn't wholly independent. "}, "run_times": ["melt and quench of 2 cells with the learned potential PET-MAD, 64 runs (170 atoms): 2,067 to 5,485 s each on 4 vCPUs (AMD EPYC, Intel Xeon).", "r²SCAN relaxation in our DFT code, 127 runs (170 atoms): 118 to 1,572 s each on 16 vCPUs (AMD EPYC, Intel Xeon).", "HSE06 single point in our DFT code, 4 runs (170 atoms): 917 to 1,765 s each on 16 vCPUs (AMD EPYC, Intel Xeon)."]}